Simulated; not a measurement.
{"step": "Ir(EtCp)(cod)* → Ir(EtCp)* + cod*", "abbreviations": {"EtCp": "ethylcyclopentadienyl, C7H9", "cod": "1,5-cyclooctadiene, C8H12"}, "face": "Ir(111)", "about": "Part of a network of reactions for the thermal atomic layer deposition of Ir on itself. The slab was cut from the crystal at rev-vdW-DF2's lattice (a = 3.859 Å), and is 11.1 Å thick, with its lowest 67% of atoms held. In rev-vdW-DF2's tests of this slab with Cl, CO and an adatom, a finer k-mesh than the energies' moved an energy of adsorption by up to 0.02 eV (1.0%), a wider cell (where the site was the same) by 0.05 eV (2.3%), and more held layers by 0.06 eV (2.9%), where the percentages are of those energies' mean size.", "method": "Plane-wave PAW DFT in our DFT code. rev-vdW-DF2 made the structures and vibrations, from starts that learned potentials proposed, and r²SCAN+rVV10, optB88-vdW and RPBE are single points on those structures. optB88-vdW is close kin to rev-vdW-DF2, so their agreement shows little, and RPBE has no dispersion, so it binds large fragments too weakly. A star marks what is adsorbed. Each fragment is alone in its cell on a clean face, where a film that grows is crowded and rough. Energies are electronic, with no zero-point energy unless they say so. The slab is Ir150, with its lowest 100 atoms held, in a cell of 1.61 nm² by 32.5 Å, with a dipole correction. Its k-mesh is 2×2 shifted for structures and 3×3 shifted for energies, which are extrapolated from a Gaussian smearing of 0.2 eV. Each energy had a search for lower electronic states. rev-vdW-DF2's also tested for a magnet, and the other methods have spin only where it found one. Wavenumbers are with the slab held still, so by the reduced mass the stretch of a bond to one of its atoms is too low, by up to about half where that atom is much the lighter. Reactants and products are each at their lowest found, and apart, from runs that aren't among those timed here. For a metal complex that any cycle doses, a whole silane, H2, O2, O3 and N2O, that is only among the forms in which it lands from the gas. Free molecules and solids were relaxed in rev-vdW-DF2 too, in cells and meshes of their own, and each method has one cutoff for them and the slab. Atoms count as bonded within 1.22 times the sum of their covalent radii plus 0.1 Å, and hollows of different stacking aren't told apart.", "search": "The learned potential PET-MAD began 64 scans, and refined the lowest, which it also tried at 24 other places. Another learned potential climbed from 32 copies of the lowest tops. DFT tried 3 of the lowest paths, and a lower one may exist. Moves between sites and conformers are taken to be faster than the step. One calculator jumped between all these structures, which is the likely cause of any warning on its trajectory's energy.", "known_errors": ["Against 15 barriers of small molecules on Ru, Rh, Ir and NiAl, derived from measurements (three are those of functionals that match molecular beams, one of them RPBE), the mean absolute error was 0.41 eV (46% of the mean size) in rev-vdW-DF2, 0.50 (55%) in r²SCAN+rVV10, 0.35 (39%) in optB88-vdW and 0.16 (18%) in RPBE. On average rev-vdW-DF2 put the 7 from the gas 0.56 eV (77%) too low, the 5 splittings on the surface 0.29 eV (31%) too low and the 3 recombinations 0.28 eV (22%) too high. In rev-vdW-DF2, 29 differences between them of over 0.2 eV (0.87 on average) were 58% off, and 86% had the right sign. So rev-vdW-DF2 missed our pass mark (0.2 eV and 25%, with differences under 50% off and 85% right in sign). RPBE met it. Trends between faces are barely tested. No measured case had a halogen, a precursor or a large ligand, or was on Mo or a silicide.", "In all 26 whole reactions that were checked against tabulated enthalpies (of metal halides, carbonyls and RuO₄), all four methods put the way from the gaseous precursor to the film too far uphill, by a mean 1.6 to 1.9 eV a molecule (47% to 57% of the mean size). Their spread doesn't show this error, and how it's shared among the steps is unknown.", "A random 162 steps were searched again on PET-MAD alone, about three times as hard and from another seed. In rev-vdW-DF2 its top was over 0.1 eV lower (about 14% of a typical barrier) in 24, and that much higher in 11. Only 10 of the lower ones were converged saddles that lead to the products, and those were at most 0.5 eV lower.", "As a test of the program alone, VASP made r²SCAN+rVV10 single points on the same structures for 1099 steps of smaller fragments without spin. Its barriers differed from our DFT code's by a mean 0.004 eV (0.6% of their mean size), and by at most 0.03."], "outcome": "The top is a saddle that was converged on DFT's forces, with a negative curvature along its mode. DFT relaxations from its two sides gave the structures before and after it. Those could stop at 0.05 eV/Å, so either may be a shelf and no true minimum. It's the highest point of a path of several stages, not all of which DFT followed. The reactants are still whole on both sides of this saddle, so it only changes how they're bound. ", "top_above_the_reactants_eV": {"r²SCAN+rVV10": 1.6, "optB88-vdW": 1.7, "RPBE": 2.43}, "top_above_the_free_molecule_eV": {"r²SCAN+rVV10": -0.06, "optB88-vdW": 0.24, "RPBE": 2.68, "signs": "differ"}, "reaction_energy_eV": {"rev-vdW-DF2": -2.14, "r²SCAN+rVV10": -2.54, "optB88-vdW": -2.02, "RPBE": -0.98, "range": "1.56 eV, 81% of their mean size (0.52 eV without RPBE)", "signs": "agree"}, "rates": {"about": "By transition-state theory, at kT/h over the highest in free energy of the top and the two sides, with no tunnelling, diffusion or count of equivalent paths. Where two fragments meet, a constant is per site, and is to be multiplied by both coverages. The adsorbate's atoms vibrate harmonically on a rigid slab, with imaginary modes and those under 50 cm⁻¹ raised to that, which understates the entropy of what is loosely bound.", "°C": [200, 300, 400], "forward": {"rev-vdW-DF2_zero_point_change_to_the_top_eV": -0.19, "rev-vdW-DF2_prefactor_over_the_top_at_300_°C_per_s": "1.1e+13", "log10_rate_constant_per_s": {"rev-vdW-DF2": [-2.7, 0.1, 2.1], "r²SCAN+rVV10": [-2.1, 0.6, 2.5], "optB88-vdW": [-3.1, -0.2, 1.8], "RPBE": [-10.9, -6.7, -3.7], "range": [8.8, 7.3, 6.2], "range_without_RPBE": [1.0, 0.8, 0.7]}}, "backward": {"rev-vdW-DF2_zero_point_change_to_the_top_eV": -0.12, "rev-vdW-DF2_prefactor_over_the_top_at_300_°C_per_s": "1.4e+13", "log10_rate_constant_per_s": {"rev-vdW-DF2": [-26.1, -19.2, -14.3], "r²SCAN+rVV10": [-29.7, -22.2, -16.9], "optB88-vdW": [-25.2, -18.4, -13.7], "RPBE": [-22.0, -15.8, -11.4], "range": [7.7, 6.4, 5.5], "range_without_RPBE": [4.5, 3.8, 3.2]}}, "from_the_gas": {"about": "Of an ideal gas that is trapped at every collision, and then either leaves or takes this step, on 15 sites a nm².", "collisions_per_site_and_s_at_10_Pa": [4100.0, 3700.0, 3400.0], "log10_chance_per_collision": {"rev-vdW-DF2": [-7.2, -6.7, -6.3], "r²SCAN+rVV10": [-3.2, -3.4, -3.5], "optB88-vdW": [-6.3, -5.9, -5.7], "RPBE": [-32.2, -27.4, -23.9], "range": [29.0, 24.0, 20.4], "range_without_RPBE": [4.0, 3.3, 2.8]}}}, "in_rev-vdW-DF2": {"apart": {"Ir(EtCp)(cod)*": "C to 1 Ir", "Ir(EtCp)*": "Ir to 3 Ir", "cod*": "C to 1 Ir (×4)"}, "along_the_path": {"before": {"eV_against_the_top_on_the_structures_mesh": -1.51, "parting_Ir1–C20_Å": 2.11, "bonded": "C to 1 Ir"}, "top": {"eV_against_the_top_on_the_structures_mesh": 0.0, "parting_Ir1–C20_Å": 2.33, "bonded": "C to 1 Ir (×2)"}, "after": {"eV_against_the_top_on_the_structures_mesh": -1.22, "parting_Ir1–C20_Å": 2.31, "bonded": "Ir to 1 Ir; C to 1 Ir (×2)"}}, "at_the_top": {"bonds_to_the_slab_Å": {"C18–Ir(s)": [2.14], "C20–Ir(s)": [2.17]}, "own_bonds_Å": {"C2–C6": 1.53, "Ir1–C9": 2.22, "C6–C9": 1.5, "Ir1–C10": 2.2, "C9–C10": 1.45, "Ir1–C12": 2.21, "C10–C12": 1.44, "Ir1–C14": 2.2, "C12–C14": 1.43, "Ir1–C16": 2.21, "C9–C16": 1.43, "C14–C16": 1.45, "Ir1–C18": 2.38, "Ir1–H19": 1.84, "C18–H19": 1.22, "Ir1–C20": 2.33, "C18–C20": 1.5, "Ir1–H21": 1.85, "C20–H21": 1.21, "C20–C22": 1.53, "C22–C25": 1.55, "C25–C28": 1.49, "C28–C30": 1.36, "C30–C32": 1.5, "C18–C35": 1.53, "C32–C35": 1.53}, "bader_charge_e": 0.49, "bader_charges_e": {"Ir1": 0.47, "C2": 0.03, "C6": 0.06, "C9": -0.06, "C10": -0.08, "C12": -0.07, "C14": -0.09, "C16": -0.09, "C18": -0.17, "C20": -0.21, "C22": 0.04, "C25": 0.05, "C28": -0.03, "C30": -0.05, "C32": 0.04, "C35": 0.04}, "work_function_eV": {"clean": 5.75, "with_it": 3.69}, "d_band_centre_of_the_bonded_atoms_when_clean_eV": -2.13, "largest_move_of_a_slab_atom_Å": 0.11, "wavenumbers_cm-1": "165i 29 34 37 55 63 75 81 90 137 142 156 164 181 205 229 248 259 276 305 319 322 354 389 410 431 471 522 530 570 598 626 650 678 706 750 761 781 798 814 823 832 841 852 863 875 885 898 954 971 974 982 991 993 1021 1040 1044 1047 1055 1075 1116 1163 1175 1179 1190 1203 1208 1237 1246 1250 1275 1289 1294 1307 1321 1336 1337 1356 1367 1371 1382 1395 1412 1414 1422 1437 1446 1452 1460 1580 1929 1977 2858 2901 2910 2921 2936 2945 2950 2957 2960 2979 2999 3003 3004 3021 3045 3069 3117 3129 3145", "structure_Å": "Ir1 0.00 0.00 3.38; C2 -2.29 -2.82 4.38; H3 -2.98 -3.65 4.24; H4 -1.39 -3.03 3.78; H5 -2.00 -2.79 5.44; C6 -2.93 -1.51 3.92; H7 -3.87 -1.34 4.48; H8 -3.21 -1.59 2.86; C9 -2.08 -0.29 4.09; C10 -2.03 0.81 3.16; H11 -2.60 0.88 2.23; C12 -1.18 1.84 3.68; H13 -0.93 2.77 3.18; C14 -0.69 1.39 4.95; H15 -0.02 1.94 5.60; C16 -1.25 0.08 5.20; H17 -1.06 -0.53 6.08; C18 2.03 -0.29 2.17; H19 1.34 0.70 2.32; C20 1.24 -1.58 2.19; H21 0.04 -1.42 2.20; C22 1.64 -2.83 2.97; H23 0.73 -3.46 3.04; H24 2.35 -3.42 2.36; C25 2.27 -2.68 4.38; H26 2.17 -3.65 4.88; H27 3.34 -2.48 4.28; C28 1.63 -1.62 5.21; H29 0.82 -1.93 5.88; C30 1.97 -0.30 5.20; H31 1.51 0.33 5.95; C32 3.11 0.32 4.44; H33 2.95 1.41 4.42; H34 4.05 0.17 5.00; C35 3.31 -0.16 2.99; H36 3.97 0.57 2.49; H37 3.85 -1.11 2.93; Ir(s) 2.24 0.27 0.11; Ir(s) 0.88 -2.07 0.11"}}, "notes": ["Ir(EtCp)(cod)* is taken as it lands from the gas, with no full bond from its Ir to the slab. A form with one may be much lower, and may be the one in which it lands on another face.", "Whatever has over nine atoms other than H is in a wider cell than the rest. Each energy is taken against its own cell's clean slab.", "In RPBE the reactant lies above the free molecule at this structure, so that method's rates here mean little."], "run_times": ["a search for a fragment's poses with the learned potential PET-MAD (187 atoms): 888 s on 16 vCPUs (AMD EPYC).", "a search for a step's saddles with the learned potential PET-MAD (187 atoms): 7,473 s on 16 vCPUs (AMD EPYC).", "rev-vdW-DF2 search for a saddle and its ends in our DFT code, with the learned potential PET-MAD choosing the steps, 2 runs (187 atoms): 20,749 to 36,954 s each on 16 vCPUs (AMD EPYC).", "rev-vdW-DF2 relaxation of a slab in our DFT code (150 atoms): 177 s on 16 vCPUs (AMD EPYC).", "a run of our DFT code that needed more memory, 2 runs (150 to 187 atoms): 257 to 346 s each on 16 vCPUs (AMD EPYC, Intel Xeon).", "rev-vdW-DF2 single point on a slab in our DFT code, with a search for lower electronic states, 2 runs (150 to 187 atoms): 979 to 3,765 s each on 32 vCPUs (AMD EPYC, Intel Xeon).", "r²SCAN+rVV10 single point on a slab in our DFT code, with a search for lower electronic states, 2 runs (150 to 187 atoms): 796 to 1,260 s each on 16 vCPUs (AMD EPYC, Intel Xeon).", "optB88-vdW single point on a slab in our DFT code, with a search for lower electronic states, 2 runs (150 to 187 atoms): 234 to 326 s each on 16 vCPUs (AMD EPYC).", "RPBE single point on a slab in our DFT code, with a search for lower electronic states, 2 runs (150 to 187 atoms): 158 to 180 s each on 16 vCPUs (AMD EPYC).", "rev-vdW-DF2 single point on a slab in our DFT code, with a search for lower electronic states (150 atoms): 92 s on 16 vCPUs (AMD EPYC).", "searches for saddles and their ends with a learned potential, and not DFT (187 atoms): 38 s on one shared H100.", "rev-vdW-DF2 relaxation of a held top in our DFT code, with the learned potential PET-MAD choosing the steps (187 atoms): 639 s on 16 vCPUs (AMD EPYC).", "rev-vdW-DF2 force constants of an adsorbate by finite differences in our DFT code, 7 runs (187 atoms): 1,812 to 5,851 s each on 16 vCPUs (AMD EPYC, Intel Xeon)."]}